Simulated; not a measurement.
{"formula": "CrTiTaO6", "space_group": "P4_2nm", "property": "orbital make-up of the electronic states", "method": {"name": "r²SCAN+U (U = 1 eV on Cr and 1.4 eV on Ti), with Löwdin's projections of the states", "program": "our DFT code", "known_error": "In our tests on eleven compounds of Cr to Ni, VASP's U, which acts on other orbitals than our DFT code's, gave the d states 1 to 9 points more of the valence edge, in one made the lowest empty state another band's, and moved the d states' centre up by up to 0.4 eV and the anion's p down by up to 0.6 in the five where those were compared, while another choice of orbitals often changes a share by 10 to 60% of itself."}, "notes": ["Our DFT code projects the states on free atoms' orbitals, made orthogonal by Löwdin's method, and our own script averages over energy, so counts and shares are approximate.", "A shell's centre is the mean energy of the middle 80% of its filled states, over all its element's atoms, and its marks are the means around their 10% and 90% points. Its count includes its share of the bonds, so a formally empty shell has one too.", "What a shell has below the lowest energy that is counted, as in the 2s bands of N, O and F, is left out, so its count can be short.", "Energies are from the valence-band top, and states are counted down to −12 eV. A shell may have gaps between its marks, so its centre is a mean and needn't be a level. Weight in a distant band can pull a mark far out, and the centre too.", "The U lowers the filled states of the shell that it acts on and raises the empty ones, so these figures depend on its size.", "The shares of the highest filled and the lowest empty state are means over any states that are degenerate with them. Those within 0.3 eV can differ, since a flatter band nearby can outweigh that state.", "The rest of the states lies in shells that aren't named, such as most elements' outer s, or in no orbital, as between the atoms. Most metals' empty p shells aren't projected on, so their neighbours' counts and shares take in part of that weight.", "These states are calculated without spin–orbit coupling, which would split Ta 5d.", "The remaining notes are on the crystal's structure and ground state.", "In our tests on oxides, the gap in r²SCAN with a U missed measured ones by 0.5 eV on average, and was about as often too wide as too narrow.", "r²SCAN+U can choose the wrong magnetic order, or give one to a crystal that really has none."], "structure": {"cell": {"a": 4.631, "c": 9.005}, "sites": [["Cr", "2a", 0, 0, 0], ["Ti", "2a", 0, 0, 0.3313], ["Ta", "2a", 0, 0, 0.667], ["O", "4c", 0.1951, 0.1951, 0.4992], ["O", "4c", 0.1949, 0.1949, 0.1687], ["O", "4c", 0.1985, 0.1985, 0.8316]], "relaxed_in": "r²SCAN+U (U = 1 eV on Cr and 1.4 eV on Ti)", "starting_structure": "a calculated one from the Materials Project"}, "values": {"filled_shells": {"Cr 3d": {"electrons_per_atom": 4.0, "centre_eV": -2.14, "lower_mark_eV": -5.2, "upper_mark_eV": -0.2}, "Ti 3d": {"electrons_per_atom": 1.8, "centre_eV": -4.06, "lower_mark_eV": -5.7, "upper_mark_eV": -1.8}, "Ta 5d": {"electrons_per_atom": 2.3, "centre_eV": -4.63, "lower_mark_eV": -5.9, "upper_mark_eV": -2.2}, "O 2p": {"electrons_per_atom": 4.9, "centre_eV": -3.3, "lower_mark_eV": -5.5, "upper_mark_eV": -1.3}}, "shares_within_0.3_eV_of_the_valence_band_top_percent": {"Cr 3d": 52, "O 2p": 42, "Ti 3d": 2, "Ta 5d": 2, "the rest": 2}, "shares_within_0.3_eV_of_the_conduction_band_bottom_percent": {"Ti 3d": 58, "Cr 3d": 17, "Ta 5d": 15, "O 2p": 6, "the rest": 4}, "shares_of_the_highest_filled_state_percent": {"Cr 3d": 51, "O 2p": 44, "Ti 3d": 2, "Ta 5d": 1, "the rest": 2}, "shares_of_the_lowest_empty_state_percent": {"Ti 3d": 50, "Cr 3d": 29, "Ta 5d": 16, "O 2p": 2, "the rest": 3}}, "ground_state": {"method": "r²SCAN+U", "program": "our DFT code", "energy_above_hull_meV_per_atom": 0, "magnetic_order": "antiferromagnetic"}, "run_times": {"this_property": ["Our DFT code, r²SCAN+U single point with density of states (36 atoms, 54 k-points, 432-point k-mesh for the density of states, spin-polarised): 6.3 min on 16 vCPUs (AMD EPYC)."]}}